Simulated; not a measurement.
{"material": "amorphous SiO₂/largely crystalline HfO₂ with an oxide layer of 50% Ge and 50% V, at 3.6×10¹⁴ cations/cm²", "family": "thinner and thicker dipole layers between amorphous silica and largely crystalline hafnia", "design": {"dopant": "V", "codopant": "Ge", "share": 50, "cations": 4}, "added_cations_1e14_per_cm2": {"Ge": 1.81, "V": 1.81}, "method": "Learned potentials made this structure. NEP89 quenched the two films, and PET-MAD relaxed them, and then, with every mass set to 25 u, melted the middle of the stack at 5000 K, held it at 3200 K for 4.5 ps, cooled it to 1400 K in 9 ps and then to 100 K, and relaxed it. r²SCAN at 500 eV (PAW, Γ point, dipole correction) then relaxed it for up to 12 steps, towards 0.12 eV/Å. Atoms tagged 0 stayed where the potentials put them, and those tagged 2 moved as one body. The undoped stacks' and crystalline oxides' values were calculated beforehand in the DFT code, with the same PAW files. A threshold shift is the vacuum step of a blank, which is the same stack with a layer of HfO₂, less this stack's. The blank's layer has as many cations as this one. What HSE06 adds to the blank is taken from a blank with eight. No cell was tested for whether bonds still join the silica to the hafnia.", "check_against_measurements": "At this dose the method failed its check. With La, Al and Y, mean shifts from the blank were 0.165 V off, where predicting no shift gives 0.166, though the three came out in the measured order. From the stack with no layer, which wasn't the check's zero, they were 0.05 V off. The measured values were interpolated or scaled from other doses, and the other elements and quantities are unchecked at this one. No measured shift was compared for Ge. No measured shift was compared for V.", "limits": "There is no silicon channel, gate metal or fixed charge, and the layer was put at the interface by hand. The potentials have no explicit long-range electrostatics. PET-MAD's energies favour large dipoles more than r²SCAN's do, so it probably exaggerates differences between layers. The slab's free faces can set its gap. The melt's height is fixed by an assumed volume for each oxide, which the added thickness mostly repeats.", "note": "This is one small glass. Its step scatters from glass to glass by 0.6 to 1.2 V, depending on the layer, so only the mean of many is a prediction. A state's shares are as the DFT code divides it among the atoms, and another division would give other shares.", "zero_of_the_shifts": "The blank only adds HfO₂ to HfO₂, which should shift nothing, yet its vacuum step lies 0.21 ± 0.05 V from that of the stack with no layer, for an unknown cause. So the zero of these shifts is unsure by about that much, and those from the blank were mostly more negative than the measured ones. This layer's mean shift is negative from the blank and positive from the stack with no layer, so the calculation doesn't show which way it moves a threshold.", "threshold_shift_of_all_cells_V": {"mean": -0.14, "standard_error": 0.072, "cells": 121, "mean_from_the_stack_with_no_layer": 0.063}, "r2SCAN": {"vacuum_step_hafnia_less_silica_eV": -1.628, "slab_gap_eV": 2.708, "highest_filled_state_shares": {"O": 0.93, "Si": 0.0, "Hf": 0.06, "Ge": 0.0, "V": 0.02}, "lowest_empty_state_shares": {"O": 0.27, "Si": 0.01, "Hf": 0.02, "Ge": 0.01, "V": 0.69}, "threshold_shift_V": -0.258, "largest_force_left_eV_per_angstrom": 0.119, "dopants": {"Ge": {"effective_coordination_number": 3.99, "oxygen_bond_angstrom": 1.747, "share_of_its_oxygens_on_Si": 0.43, "share_of_its_oxygens_on_Hf": 0.14}, "V": {"effective_coordination_number": 3.69, "oxygen_bond_angstrom": 1.704, "share_of_its_oxygens_on_Si": 0.12, "share_of_its_oxygens_on_Hf": 0.5}}, "Si_O_Si_bridges": 43, "oxygens_on_one_Si": 10, "O_O_bonds": 0}, "structure_from_the_learned_potentials": {"cell_angstrom": [10.5, 10.5, 29.0], "elements": "O O Si O Si Si Si O O O O Si O O O O O O O Si O Si O Si O Si Si O O Si O Si O O O O O Si O O Si O Si Si O O Si O O O O Si Si O O O Si O Si O O O O O O O O Si O Si Si O Hf O O Hf O Hf O O Hf O Hf O O O O O Hf Hf O O Hf O O O O Hf O O Hf O O O O O O O Hf Hf O O O O Hf O Hf O Hf Hf O O Hf Hf Hf O O Hf O O Hf O Hf O O O O Hf O Hf O O O O O O O O Ge O O O V Ge V O O", "tags": "0111000110110110100101010110110110111100010001011111101100011000100111012211111112222121122112112121121111221221212222211222112122222111221121211111111111111", "positions_angstrom": [[1.367, 3.552, 9.369], [10.443, 5.316, 11.077], [6.796, 4.999, 9.913], [3.573, 5.547, 11.957], [2.68, 0.043, 7.574], [1.785, 3.06, 7.873], [7.221, 2.867, 6.258], [3.402, 0.843, 12.878], [7.002, 9.799, 12.035], [1.906, 1.447, 7.806], [5.238, 0.762, 10.872], [2.098, 0.039, 13.354], [5.672, 4.278, 8.961], [9.044, 2.31, 12.612], [2.367, 7.346, 15.269], [3.459, 10.0, 8.92], [2.538, 4.252, 14.047], [0.466, 3.497, 6.948], [2.461, 7.602, 8.9], [1.058, 4.628, 14.676], [6.526, 1.433, 5.857], [6.982, 0.054, 13.509], [8.234, 2.994, 7.61], [6.777, 0.144, 10.642], [9.153, 5.465, 6.88], [4.719, 6.667, 11.654], [4.884, 0.482, 19.01], [6.089, 9.77, 7.091], [7.702, 1.436, 10.517], [4.737, 1.516, 12.262], [8.081, 5.749, 9.199], [0.397, 9.209, 11.296], [10.49, 7.756, 11.85], [5.876, 3.805, 6.471], [8.547, 0.228, 13.903], [9.861, 10.397, 11.67], [5.912, 6.074, 10.734], [0.574, 3.87, 10.699], [10.291, 7.312, 8.193], [7.688, 7.738, 7.669], [4.943, 3.433, 7.782], [9.816, 2.928, 10.354], [8.811, 6.591, 8.001], [9.366, 3.856, 6.728], [3.839, 0.305, 6.426], [1.77, 9.536, 12.122], [5.399, 0.698, 6.823], [1.69, 3.528, 11.818], [8.45, 6.435, 12.56], [5.53, 7.138, 13.0], [3.977, 7.979, 11.001], [10.059, 6.279, 12.341], [8.443, 2.698, 11.135], [5.242, 8.067, 8.881], [7.443, 3.96, 10.991], [0.312, 5.703, 13.656], [3.756, 8.474, 9.452], [8.5, 3.417, 5.339], [6.584, 8.789, 8.258], [4.298, 3.082, 12.183], [4.749, 8.21, 16.196], [1.533, 9.385, 7.278], [3.312, 3.668, 7.571], [7.314, 9.8, 9.307], [6.033, 1.367, 13.251], [0.505, 9.265, 9.67], [5.182, 1.82, 8.013], [9.713, 0.862, 12.975], [6.775, 4.77, 13.953], [3.052, 4.099, 12.514], [1.046, 8.33, 8.457], [0.707, 0.87, 13.646], [8.412, 9.68, 22.127], [4.914, 0.615, 23.654], [8.754, 0.937, 16.466], [9.388, 2.814, 16.309], [1.496, 9.396, 19.989], [4.876, 5.282, 18.23], [8.258, 9.374, 19.935], [3.468, 0.908, 18.299], [10.291, 2.722, 19.535], [10.159, 5.547, 21.846], [1.407, 4.428, 22.131], [3.162, 0.292, 21.843], [3.16, 5.539, 21.836], [8.55, 1.611, 19.376], [10.162, 0.297, 21.835], [7.24, 2.694, 15.576], [1.441, 5.373, 18.106], [6.661, 7.015, 23.228], [1.409, 0.614, 23.656], [5.29, 4.805, 16.257], [1.417, 0.162, 18.363], [1.407, 3.056, 23.605], [9.992, 3.971, 17.973], [3.188, 6.466, 17.965], [4.906, 3.057, 23.609], [8.402, 5.367, 18.373], [3.159, 3.013, 21.649], [7.107, 8.91, 17.488], [6.763, 2.654, 19.601], [8.408, 5.867, 23.662], [0.077, 3.318, 14.859], [10.11, 6.524, 18.067], [1.417, 6.866, 19.721], [1.375, 4.132, 19.92], [10.16, 8.27, 21.648], [6.66, 8.268, 21.644], [6.695, 7.907, 19.469], [10.161, 7.017, 23.233], [4.911, 5.866, 23.65], [4.884, 6.953, 19.735], [10.162, 3.021, 21.647], [8.444, 4.098, 20.04], [3.162, 7.012, 23.224], [3.161, 8.265, 21.64], [10.162, 1.764, 23.229], [6.662, 0.296, 21.837], [6.662, 1.762, 23.232], [3.145, 2.761, 19.592], [0.337, 1.71, 17.672], [8.412, 0.614, 23.655], [1.411, 9.679, 22.126], [3.161, 1.762, 23.233], [10.148, 7.975, 19.514], [4.902, 4.147, 19.972], [8.41, 8.309, 23.601], [3.088, 7.915, 19.439], [4.91, 8.307, 23.598], [8.413, 3.056, 23.603], [4.91, 4.424, 22.13], [6.662, 5.543, 21.839], [8.411, 4.431, 22.133], [7.377, 7.267, 15.11], [10.164, 9.523, 18.147], [8.385, 6.859, 19.849], [1.413, 8.307, 23.599], [4.912, 9.678, 22.127], [4.91, 1.658, 20.137], [8.323, 0.016, 18.069], [1.413, 5.866, 23.657], [2.573, 9.91, 14.801], [6.656, 3.017, 21.652], [4.87, 9.501, 19.704], [1.463, 1.547, 19.894], [6.296, 9.804, 14.751], [6.651, 6.42, 18.052], [1.261, 5.18, 16.165], [7.043, 6.45, 13.575], [2.481, 8.992, 17.596], [8.368, 4.83, 16.286], [3.14, 3.952, 18.042], [6.813, 4.283, 15.648], [6.44, 8.506, 15.89], [3.049, 8.6, 15.905], [6.756, 3.866, 18.107], [6.307, 0.855, 18.323]]}, "structure_after_r2SCAN": {"cell_angstrom": [10.5, 10.5, 29.0], "elements": "O O Si O Si Si Si O O O O Si O O O O O O O Si O Si O Si O Si Si O O Si O Si O O O O O Si O O Si O Si Si O O Si O O O O Si Si O O O Si O Si O O O O O O O O Si O Si Si O Hf O O Hf O Hf O O Hf O Hf O O O O O Hf Hf O O Hf O O O O Hf O O Hf O O O O O O O Hf Hf O O O O Hf O Hf O Hf Hf O O Hf Hf Hf O O Hf O O Hf O Hf O O O O Hf O Hf O O O O O O O O Ge O O O V Ge V O O", "tags": "0111000110110110100101010110110110111100010001011111101100011000100111012211111112222121122112112121121111221221212222211222112122222111221121211111111111111", "positions_angstrom": [[1.367, 3.552, 9.369], [10.509, 5.448, 11.001], [6.783, 5.017, 9.911], [3.566, 5.601, 11.962], [2.68, 0.043, 7.574], [1.785, 3.06, 7.873], [7.221, 2.867, 6.258], [3.429, 0.896, 12.837], [7.017, 9.853, 12.01], [1.906, 1.447, 7.806], [5.263, 0.824, 10.831], [2.121, 0.101, 13.3], [5.672, 4.278, 8.961], [9.031, 2.344, 12.589], [2.277, 7.396, 15.183], [3.459, 10.0, 8.92], [2.539, 4.278, 14.037], [0.466, 3.497, 6.948], [2.461, 7.602, 8.9], [1.042, 4.659, 14.618], [6.526, 1.433, 5.857], [6.996, 0.118, 13.475], [8.234, 2.994, 7.61], [6.797, 0.188, 10.613], [9.153, 5.465, 6.88], [4.719, 6.703, 11.646], [4.803, 0.535, 18.905], [6.089, 9.77, 7.091], [7.739, 1.468, 10.469], [4.757, 1.577, 12.218], [8.081, 5.749, 9.199], [0.407, 9.264, 11.287], [10.479, 7.848, 11.905], [5.876, 3.805, 6.471], [8.567, 0.262, 13.87], [9.877, 10.464, 11.628], [5.896, 6.104, 10.71], [0.575, 3.961, 10.675], [10.291, 7.312, 8.193], [7.688, 7.738, 7.669], [4.943, 3.433, 7.782], [9.783, 3.066, 10.352], [8.811, 6.591, 8.001], [9.366, 3.856, 6.728], [3.839, 0.305, 6.426], [1.794, 9.602, 12.07], [5.399, 0.698, 6.823], [1.67, 3.607, 11.809], [8.454, 6.439, 12.498], [5.551, 7.188, 12.969], [3.975, 8.014, 11.002], [10.072, 6.343, 12.298], [8.426, 2.746, 11.123], [5.242, 8.067, 8.881], [7.392, 3.98, 11.006], [0.31, 5.727, 13.597], [3.756, 8.474, 9.452], [8.5, 3.417, 5.339], [6.584, 8.789, 8.258], [4.287, 3.136, 12.142], [4.71, 8.184, 16.06], [1.533, 9.385, 7.278], [3.312, 3.668, 7.571], [7.314, 9.8, 9.307], [6.059, 1.435, 13.199], [0.505, 9.265, 9.67], [5.182, 1.82, 8.013], [9.727, 0.908, 12.941], [6.746, 4.814, 13.902], [3.048, 4.148, 12.499], [1.046, 8.33, 8.457], [0.728, 0.924, 13.599], [8.327, 9.71, 22.016], [4.829, 0.646, 23.543], [8.68, 1.012, 16.404], [9.34, 2.878, 16.22], [1.423, 9.431, 19.873], [4.788, 5.33, 18.113], [8.183, 9.406, 19.833], [3.39, 0.971, 18.198], [10.211, 2.749, 19.438], [10.075, 5.578, 21.734], [1.323, 4.459, 22.02], [3.077, 0.322, 21.731], [3.076, 5.57, 21.725], [8.469, 1.647, 19.298], [10.077, 0.327, 21.723], [7.163, 2.711, 15.472], [1.366, 5.418, 18.031], [6.577, 7.046, 23.116], [1.325, 0.644, 23.544], [5.195, 4.825, 16.16], [1.339, 0.203, 18.248], [1.322, 3.086, 23.494], [9.915, 4.017, 17.889], [3.108, 6.523, 17.858], [4.822, 3.088, 23.498], [8.329, 5.414, 18.275], [3.075, 3.044, 21.538], [7.029, 8.962, 17.404], [6.677, 2.703, 19.488], [8.324, 5.898, 23.55], [0.062, 3.349, 14.788], [10.03, 6.579, 17.966], [1.336, 6.903, 19.622], [1.294, 4.158, 19.818], [10.076, 8.301, 21.537], [6.576, 8.299, 21.533], [6.618, 7.936, 19.367], [10.077, 7.048, 23.122], [4.826, 5.896, 23.539], [4.808, 6.988, 19.633], [10.077, 3.051, 21.536], [8.351, 4.134, 19.932], [3.077, 7.043, 23.112], [3.076, 8.296, 21.529], [10.078, 1.794, 23.118], [6.578, 0.327, 21.726], [6.577, 1.792, 23.121], [3.062, 2.787, 19.484], [0.28, 1.772, 17.572], [8.328, 0.645, 23.544], [1.326, 9.71, 22.015], [3.077, 1.793, 23.122], [10.066, 8.019, 19.406], [4.841, 4.173, 19.844], [8.326, 8.34, 23.489], [3.011, 7.954, 19.34], [4.826, 8.338, 23.487], [8.328, 3.086, 23.491], [4.826, 4.455, 22.019], [6.577, 5.574, 21.728], [8.327, 4.462, 22.021], [7.395, 7.336, 15.036], [10.09, 9.577, 18.052], [8.305, 6.893, 19.747], [1.328, 8.338, 23.488], [4.828, 9.709, 22.015], [4.826, 1.687, 20.056], [8.245, 0.07, 17.983], [1.328, 5.897, 23.545], [2.58, 9.954, 14.742], [6.571, 3.048, 21.54], [4.784, 9.548, 19.583], [1.376, 1.568, 19.798], [6.279, 9.876, 14.706], [6.577, 6.467, 17.938], [1.194, 5.237, 16.096], [7.059, 6.483, 13.527], [2.438, 9.044, 17.49], [8.31, 4.858, 16.18], [3.06, 4.003, 17.954], [6.739, 4.293, 15.594], [6.399, 8.54, 15.8], [3.014, 8.619, 15.817], [6.701, 3.902, 17.976], [6.224, 0.916, 18.226]]}, "run_times": ["melt and quench of 2 cells with the learned potential PET-MAD, 64 runs (157 atoms): 1,964 to 4,456 s each on 4 vCPUs (AMD EPYC, Intel Xeon).", "r²SCAN relaxation, 128 runs (157 atoms): 90 to 927 s each on 16 vCPUs (AMD EPYC, Intel Xeon).", "HSE06 single point, 4 runs (157 atoms): 409 to 701 s each on 16 vCPUs (AMD EPYC)."]}